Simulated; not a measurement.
{"formula": "NbGe2", "space_group": "Fddd", "property": "optical response and colour of a metal", "method": {"name": "r²SCAN", "program": "dft", "known_error": "In our tests on 21 metals, its reflectance near 633 nm missed the measured one by 4 percentage points in the median, but by 19 to 28 in copper, TiN and AuAl₂, and in an earlier test by 38 in VN."}, "notes": ["The spectrum is that of independent particles, without local fields or spin–orbit coupling. The free electrons' damping isn't calculated, but taken as 0.1 eV. The transitions between bands are smeared by 0.1 eV, and their lifetimes, which would smooth peaks and dips, are left out.", "A reflectance is a flat surface's at normal incidence, and the colour is that of its mirror reflection in daylight. They and ε are means over polarisations. The film is free-standing and has that mean ε, and the sunlight is AM1.5G. The sphere is far smaller than the wavelength, and a value for a range is a mean over photon energy.", "The lowest plasmon is taken as the first energy at which ε₁ rises through zero with an ε₂ under 2, or under 5 if that zero is sharp. The strongest peak of energy loss can lie far higher. Over 8 eV ε₁ often grazes zero, so the plasmon can be many eV wide, and another zero could have counted. Its energy hasn't been tested against measurement."], "values": {"unscreened_plasma_energy_of_free_electrons_eV": 3.7, "least_unscreened_plasma_energy_over_polarisations_eV": 2.75, "polarisation_of_plasmon_and_onset": "along b", "lowest_plasmon_eV": 19.23, "interband_onset_eV": null, "reflectance_percent": {"450 nm": 51, "550 nm": 55, "633 nm": 56, "650 nm": 56}, "permittivity_at_633_nm": {"ε1": 9.9, "ε2": 29}, "interband_ε2": {"0.5 eV": 35, "0.75 eV": 18, "1 eV": 21, "1.25 eV": 22, "1.5 eV": 31, "2 eV": 29, "3 eV": 20, "5 eV": 20}, "colour_CIELAB": {"L*": 79, "a*": 0, "b*": 4, "C*": 4}, "sunlight_absorbed_by_an_opaque_piece_percent": 45, "daylight_through_a_10_nm_film_percent": 16, "width_of_hyperbolic_range_eV": 0.0, "absorption_of_a_small_sphere_in_water_um2_per_um3": {"400 to 700 nm": 9.2, "700 to 1350 nm": 3.2}, "mean_interband_ε2_from_800_to_2500_nm": 23}, "structure": {"origin_choice": 2, "cell": {"a": 4.989, "b": 8.879, "c": 8.841}, "sites": [["Nb", "8a", 0.125, 0.125, 0.125], ["Ge", "16f", 0.125, 0.4688, 0.125]], "relaxed_in": "r²SCAN", "starting_structure": "a calculated one from the Alexandria database"}, "ground_state": {"method": "r²SCAN", "program": "dft", "energy_above_hull_meV_per_atom": 38, "magnetic_order": "none"}, "notes_on_the_results": {"notes": ["The free electrons' plasma energy is 3.70 eV (2.8 along a, 4.8 along b and 3.3 along c). The plasmon is given for light polarised along b, where the crystal conducts best. That polarisation's ε₁ first rises through zero at 0.94 eV, but with an ε₂ of 21 that is too damped to count as a plasmon. The lowest zero that is sharp, or has little loss, is the plasmon at 19.23 eV.", "Up to 8 eV, the mean ε₂ of the transitions between bands has a local peak of 34 at 1.7 eV. For light polarised along b, the ε₂ of the transitions between bands is already over 1 at 0.3 eV, the lowest energy that is looked at, so no onset is given. A clear window, in which it stays under 1 just above the plasmon, is looked for only where the plasmon lies under 5 eV.", "At 633 nm, depending on the polarisation, it reflects 59% along a, 57% along b and 51% along c, a contrast of 8 points.", "The absorption of a small sphere of it in water has no strong, clear peak between 0.5 and 5 eV, but rises to 26 μm² per μm³ by 5 eV. The sphere's plasmon needs ε₁ near −3.5 and a small ε₂.", "From 4.13 eV to 5.09 eV, ε₁ is negative for one polarisation and positive for another, and that is the widest of several such stretches. But to count as hyperbolic it has to be larger in size than ε₂ in both, and no such range is 0.05 eV wide. Within that stretch it comes nearest at 4.44 eV, where ε is −0.52 + 18i along a, 2.3 + 16i along b and −3.5 + 25i along c.", "The remaining notes are on the crystal's structure and ground state.", "The crystal lies 38 meV per atom above another structure of this formula, one from the Materials Project in space group P6_222."]}, "run_times": {"this_property": ["r²SCAN single point with independent-particle optics (6 atoms, 640 k-points, 40 empty bands, k·p interpolation between the k-points): 16 min on 4 vCPUs (AMD EPYC)."]}}